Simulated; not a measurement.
{"formula": "CsNdF4", "space_group": "P4/mmm", "property": "band gap", "method": {"name": "HSE06, without phonons or spin–orbit coupling", "program": "our DFT code"}, "notes": ["Real 4f levels can lie within the gap, and absorb light below it.", "The remaining notes are on the crystal's structure and ground state.", "Nd is calculated as trivalent, with its 4f electrons held in the core, so their moment and levels are left out. Its PAW file is pslibrary's, regenerated with an added f projector that was set by agreement with VASP."], "caution": "The crystal's structure or ground state is in some doubt; see the notes after the results.", "structure": {"cell": {"a": 4.024, "c": 7.003}, "sites": [["Cs", "1a", 0, 0, 0], ["Nd", "1d", 0.5, 0.5, 0.5], ["F", "4i", 0, 0.5, 0.3134]], "relaxed_in": "r²SCAN", "starting_structure": "a calculated one, made by putting other elements into a structure from the Materials Project or the Crystallography Open Database and relaxing it with the learned potential PET-OMat"}, "values": {"band_gap_eV": 7.87, "gap_type": "indirect", "valence_top_at": "M", "conduction_bottom_at": "Γ", "least_direct_gap_eV": 7.94, "least_direct_gap_at": "M"}, "ground_state": {"method": "r²SCAN", "program": "our DFT code", "energy_above_hull_meV_per_atom": 32, "band_gap_eV": 6.48, "magnetic_order_without_4f_moments": "none"}, "notes_on_the_results": {"notes": ["The remaining notes are on the crystal's structure and ground state.", "The crystal lies 32 meV per atom above another structure of this formula, one from Alexandria in space group Pnma."], "on_the_method": {"known_error": "In our tests on 19 halides to which it gave over 6 eV, HSE06 was 2 eV narrower than the measured gap on average."}}, "run_times": {"this_property": ["Our DFT code, HSE06 single point with band energies (6 atoms, 75 k-points, bands at 6 k-points): 62 s on 16 vCPUs (Intel Xeon)."]}}